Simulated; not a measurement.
{"conductor": "PtAl2 (fluorite)", "space_group": "Fm-3m (225)", "shape": "a free-standing wire along [110]", "atoms_in_the_bare_cut's_repeat": "Al27Pt14", "nominal_diameter_nm_at_r²SCAN's_lattice": 1.46, "series": ["The wires of PtAl2 (fluorite) along [110]"], "about": "The ballistic conductance counts the channels that are open along the current, with the atoms at rest. It's the most that this perfect periodic structure could pass, with ideal contacts, and isn't a resistivity: a real line conducts far less once it's longer than a mean free path, and roughness can scatter its surface's states most.", "method": "Plane-wave PAW DFT in VASP, in r²SCAN, PBEsol, RPBE and PBEsol+SOC, at 450 eV, with the datasets Al and Pt, about 11 Å of vacuum and no dipole correction. The structure is r²SCAN's, and in PBEsol and RPBE it's scaled evenly to that method's own bulk volume, without being relaxed again. PBEsol+SOC adds spin–orbit coupling to PBEsol's converged potential, without further self-consistency. The self-consistent run, which gives the work function, has a Gaussian smearing of 0.06 eV, and k-points that span 60 Å or more. In its fixed potential we took the bands and their slopes at 48 k-points in r²SCAN, on a mesh that is 3 times as fine near the Fermi level. Our own script then continued each level linearly across its cell of that mesh, found the chemical potential at 300 K, and averaged the number of open channels over the electrons' energies. The bulk's values are calculated likewise, along the same direction. The nominal diameter and cross-section are those of a cylinder that holds the conductor's atoms at the bulk's mean volume for an atom. The excess energy is at 0 K, over as much of the bulk crystal as its atoms make, with the rest as Pt metal. That is a lower bound, as the conductor may form a richer compound before it can stand beside that element. 1 fΩ m² is 10⁻¹⁵ Ω m², and one quantum is 77.5 µS.", "structure_found_by": "Of the round cuts of about this diameter through the crystal, we took the one that breaks the fewest bonds for its girth and keeps near the formula, by a count of bonds and not by DFT. It keeps r²SCAN's bulk lattice along its axis, in the shortest repeat. PBEsol relaxed all its atoms, both as cut and from a shaken start with no symmetry. The shaken one ended no lower, to within 11 meV, so r²SCAN then relaxed the other. Longer repeats and other packings weren't searched, so it needn't be the lowest form, and a real wire might reconstruct or break up. r²SCAN's relaxation has 0.1 eV of smearing, and k-points that span 80 Å or more. With those it also tried a start with parallel moments and one with mixed signs. No moment of 0.1 μB stayed that lowers the cell by 3 meV, so the final runs start with no spin.", "tests": "Our sums gave free electrons' exact conductance within 1% in one, two and three dimensions, but they can miscount at a node or a small gap, usually upwards, unless the mesh there is very fine. Several metals' bulk conductances are within about 1% of those that a second code, our DFT code, gave by another method, and CoSi's and CuAl2's within 3%. A finer mesh moved most tested bulks' by at most about 1%. In six wires, of Cu, Ru, Mo, NiAl, CoSi and NbAs, a cutoff of 600 eV, 5 Å more vacuum or denser k-points in the self-consistent run moved r²SCAN's conductance by at most 1.3%, its excess energy by 0.2% and its work function by 0.09 eV (2%). Two other settings matter more. ", "lab_check": "The conductance hasn't been checked against measurements. The work functions missed our check, on 24 clean faces of ten elements, in films of 1.5 nm or more, against Derry, Kern and Worth's recommended values (as arXiv:1902.07811 quotes them). On average r²SCAN's were 0.28 eV (5.9%) off, PBEsol's 0.20 eV (4.2%) and RPBE's 0.41 eV (8.7%), mostly too low, where our mark was 5%. Their changes between faces were 38 to 43% off, against a mark of 35%, though about 89% had the right sign.", "results": {"r²SCAN": {"ballistic_conductance_along": {"[110]": {"in_quanta_of_2e2_over_h": 9.06, "per_area_of_the_cross_section_per_fOhm_m2": 0.417, "the_bulk's_per_fOhm_m2": 0.89, "over_the_bulk's": 0.469, "quanta_with_the_chemical_potential_shifted_by_eV": {"-0.2": 10.0, "-0.1": 9.54, "+0.1": 9.32, "+0.2": 10.6}, "conductivity_over_the_bulk's_if_all_states_had_one_lifetime": 0.305}}, "density_of_states_at_the_chemical_potential_per_eV_and_atom_of_the_conductor": 0.255, "the_bulk's_density_of_states": 0.376, "work_function_eV": 4.27, "excess_energy_eV_per_atom": 0.42, "excess_energy_per_nominal_surface_J_m2": 1.44}, "PBEsol": {"lengths_scaled_by": 0.9993, "ballistic_conductance_along": {"[110]": {"in_quanta_of_2e2_over_h": 9.12, "per_area_of_the_cross_section_per_fOhm_m2": 0.421, "the_bulk's_per_fOhm_m2": 0.89, "over_the_bulk's": 0.473, "quanta_with_the_chemical_potential_shifted_by_eV": {"-0.2": 9.64, "-0.1": 9.89, "+0.1": 9.46, "+0.2": 10.9}, "conductivity_over_the_bulk's_if_all_states_had_one_lifetime": 0.304}}, "density_of_states_at_the_chemical_potential_per_eV_and_atom_of_the_conductor": 0.283, "the_bulk's_density_of_states": 0.392, "work_function_eV": 4.3, "excess_energy_eV_per_atom": 0.431, "excess_energy_per_nominal_surface_J_m2": 1.48}, "RPBE": {"lengths_scaled_by": 1.0129, "ballistic_conductance_along": {"[110]": {"in_quanta_of_2e2_over_h": 9.28, "per_area_of_the_cross_section_per_fOhm_m2": 0.417, "the_bulk's_per_fOhm_m2": 0.865, "over_the_bulk's": 0.481, "quanta_with_the_chemical_potential_shifted_by_eV": {"-0.2": 9.66, "-0.1": 9.81, "+0.1": 9.76, "+0.2": 11.0}, "conductivity_over_the_bulk's_if_all_states_had_one_lifetime": 0.307}}, "density_of_states_at_the_chemical_potential_per_eV_and_atom_of_the_conductor": 0.299, "the_bulk's_density_of_states": 0.403, "work_function_eV": 4.13, "excess_energy_eV_per_atom": 0.341, "excess_energy_per_nominal_surface_J_m2": 1.14}, "PBEsol+SOC": {"lengths_scaled_by": 0.9993, "ballistic_conductance_along": {"[110]": {"in_quanta_of_2e2_over_h": 9.01, "per_area_of_the_cross_section_per_fOhm_m2": 0.416, "the_bulk's_per_fOhm_m2": 0.857, "over_the_bulk's": 0.485, "quanta_with_the_chemical_potential_shifted_by_eV": {"-0.2": 9.0, "-0.1": 9.57, "+0.1": 9.39, "+0.2": 10.5}, "conductivity_over_the_bulk's_if_all_states_had_one_lifetime": 0.276}}, "density_of_states_at_the_chemical_potential_per_eV_and_atom_of_the_conductor": 0.317, "the_bulk's_density_of_states": 0.395}}, "agreement_on_the_conductance_per_area": {"[110]": {"range_across_methods_as_percent_of_their_mean": 1, "it_is": "below the bulk's in every method"}}, "inside_the_wire": {"about": "In r²SCAN. The shares of the conductance along [110] weigh each state by its projections on the atoms' spheres, which favour d orbitals.", "a_bond_joins_atoms_of_the_ideal_cut_within_A": 3.07, "percent_of_the_bulk's_bonds_lost": 17, "mean_change_in_a_bond's_length_percent": -1.7, "widest_distance_across_between_nuclei_A": 13.4, "percent_of_atoms_that_lost_a_bond": 59, "percent_of_the_conductance_on_those": 62}, "structure_in_r²SCAN": {"repeat_A": [[4.172, 0.0, 0.0]], "currents'_directions": {"[110]": [1.0, 0.0, 0.0]}, "atoms_A": [["Al", 0.0, 7.089, 11.495], ["Al", 0.0, 4.741, 9.834], ["Pt", 0.0, 4.68, 12.4], ["Pt", 0.0, 7.139, 8.922], ["Al", 2.086, 5.888, 13.237], ["Al", 2.086, 8.33, 9.782], ["Pt", 2.086, 8.278, 12.337], ["Al", 2.086, 3.474, 11.523], ["Al", 2.086, 5.911, 8.077], ["Pt", 2.086, 3.522, 8.972], ["Al", 0.0, 9.477, 13.184], ["Al", 0.0, 4.659, 14.94], ["Al", 0.0, 9.526, 8.054], ["Al", 2.086, 8.292, 14.902], ["Al", 2.086, 10.701, 11.493], ["Al", 0.0, 2.29, 13.198], ["Al", 0.0, 7.092, 6.402], ["Pt", 2.086, 5.882, 15.762], ["Pt", 2.086, 10.708, 8.933], ["Al", 0.0, 2.369, 8.159], ["Al", 2.086, 1.111, 9.747], ["Al", 2.086, 3.447, 6.442], ["Pt", 2.086, 1.077, 12.305], ["Pt", 2.086, 5.846, 5.556], ["Al", 0.0, 11.677, 9.949], ["Al", 0.0, 7.162, 16.339], ["Pt", 0.0, 9.582, 15.689], ["Pt", 0.0, 11.873, 12.448], ["Pt", 0.0, 2.23, 15.671], ["Pt", 0.0, 9.403, 5.52], ["Al", 2.086, 3.441, 16.327], ["Al", 2.086, 10.425, 6.443], ["Al", 0.0, 0.122, 11.391], ["Al", 0.0, 4.665, 4.96], ["Al", 2.086, 1.111, 14.805], ["Al", 2.086, 8.213, 4.755], ["Pt", 0.0, 0.058, 8.973], ["Pt", 0.0, 2.364, 5.709], ["Al", 0.0, 11.997, 14.966], ["Al", 2.086, 10.822, 16.078], ["Al", 2.086, 12.652, 13.488]]}, "run_times": ["r²SCAN relaxation of a bulk crystal, in VASP, 4 runs (1 to 3 atoms): 14 to 54 s each on 16 vCPUs (AMD EPYC, Intel Xeon).", "r²SCAN bands of a bulk crystal, in VASP (3 atoms): 103 s on 32 vCPUs (Intel Xeon).", "PBEsol relaxation of a bulk crystal, in VASP, 4 runs (1 to 3 atoms): 8 to 24 s each on 16 vCPUs (AMD EPYC, Intel Xeon).", "PBEsol bands of a bulk crystal, in VASP (3 atoms): 41 s on 32 vCPUs (AMD EPYC).", "RPBE relaxation of a bulk crystal, in VASP, 4 runs (1 to 3 atoms): 6 to 22 s each on 16 vCPUs (AMD EPYC, Intel Xeon).", "RPBE bands of a bulk crystal, in VASP (3 atoms): 67 s on 32 vCPUs (AMD EPYC).", "PBEsol bands with spin–orbit coupling of a bulk crystal, in VASP (3 atoms): 295 s on 32 vCPUs (Intel Xeon).", "PBEsol relaxation of a wire, in VASP, 2 runs (41 atoms): 1,043 to 1,339 s each on 32 vCPUs (AMD EPYC).", "r²SCAN relaxation of a wire, in VASP (41 atoms): 3,142 s on 32 vCPUs (Intel Xeon).", "r²SCAN single point of a wire, in VASP, 2 runs (41 atoms): 1,560 to 2,598 s each on 32 vCPUs (AMD EPYC).", "r²SCAN bands of a wire, in VASP (41 atoms): 3,109 s on 32 vCPUs (Intel Xeon).", "r²SCAN single point of a bulk crystal, in VASP, 2 runs (1 to 3 atoms): 14 to 123 s each on 16 vCPUs (AMD EPYC, Intel Xeon).", "PBEsol bands of a wire, in VASP (41 atoms): 1,992 s on 32 vCPUs (AMD EPYC).", "PBEsol single point of a bulk crystal, in VASP, 2 runs (1 to 3 atoms): 10 to 43 s each on 16 vCPUs (AMD EPYC, Intel Xeon).", "RPBE bands of a wire, in VASP (41 atoms): 3,549 s on 32 vCPUs (Intel Xeon).", "RPBE single point of a bulk crystal, in VASP, 2 runs (1 to 3 atoms): 28 to 90 s each on 16 vCPUs (AMD EPYC).", "PBEsol bands with spin–orbit coupling of a wire, in VASP (41 atoms): 6,404 s on 32 vCPUs (AMD EPYC)."]}